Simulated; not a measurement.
{"formula": "Ba2Zr6BCl17", "space_group": "I4/m", "property": "electric field gradients and quadrupole couplings", "method": {"name": "r²SCAN+rVV10", "program": "dft", "known_error": "In our tests on 74 crystals, 83 quadrupole couplings of various elements lay typically 10% from the measured ones, and within 25% four times in five, though small ones can be far off."}, "notes": ["The gradients are for atoms at rest. Vzz is the tensor's principal value of largest size. A coupling is the size of eQVzz/h, for the isotope's tabulated quadrupole moment Q (Stone, IAEA, INDC(NDS)-0833, 2021). A site's number counts its element's sites in the structure's order.", "The remaining notes are on the crystal's structure and ground state.", "The gap of a halide in r²SCAN+rVV10 is typically 25 to 35% too narrow, by our tests."], "caution": "Some of these results are doubtful; see the notes after them.", "structure": {"cell": {"a": 11.404, "c": 9.893}, "sites": [["Ba", "4d", 0, 0.5, 0.25], ["Zr", "4e", 0, 0, 0.2342], ["Zr", "8h", 0.0741, 0.187, 0], ["B", "2a", 0, 0, 0], ["Cl", "2b", 0, 0, 0.5], ["Cl", "8h", 0.1249, 0.7106, 0], ["Cl", "8h", 0.1444, 0.4093, 0], ["Cl", "16i", 0.0827, 0.2088, 0.2557]], "relaxed_in": "r²SCAN+rVV10", "starting_structure": "a measured one from the Crystallography Open Database"}, "values": {"sites": {"Ba": {"Vzz_1e21_V_per_m2": -9.0, "asymmetry": 0.0, "isotope": "137Ba", "quadrupole_coupling_size_MHz": 51.3, "highest_NQR_line_MHz": 25.7}, "Zr1": {"Vzz_1e21_V_per_m2": -11.9, "asymmetry": 0.0, "isotope": "91Zr", "quadrupole_coupling_size_MHz": 50.5, "highest_NQR_line_MHz": 15.1}, "Zr2": {"Vzz_1e21_V_per_m2": -10.9, "asymmetry": 0.14, "isotope": "91Zr", "quadrupole_coupling_size_MHz": 46.5, "highest_NQR_line_MHz": 13.9}, "B": {"Vzz_1e21_V_per_m2": 0.051, "asymmetry": 0.0, "isotope": "11B", "quadrupole_coupling_size_MHz": 0.05, "highest_NQR_line_MHz": 0.025}, "Cl1": {"Vzz_1e21_V_per_m2": 11.9, "asymmetry": 0.0, "Vzz_axis": "along c (towards a neighbouring Zr)", "isotope": "35Cl", "quadrupole_coupling_size_MHz": 23.5, "highest_NQR_line_MHz": 11.8}, "Cl2": {"Vzz_1e21_V_per_m2": -3.55, "asymmetry": 0.39, "Vzz_axis": "along c", "isotope": "35Cl", "quadrupole_coupling_size_MHz": 7.01, "highest_NQR_line_MHz": 3.59}, "Cl3": {"Vzz_1e21_V_per_m2": 3.69, "asymmetry": 0.82, "Vzz_axis": "at right angles to c (towards a neighbouring Zr)", "isotope": "35Cl", "quadrupole_coupling_size_MHz": 7.3, "highest_NQR_line_MHz": 4.03}, "Cl4": {"Vzz_1e21_V_per_m2": -4.36, "asymmetry": 0.64, "Vzz_axis": "at right angles to c", "isotope": "35Cl", "quadrupole_coupling_size_MHz": 8.62, "highest_NQR_line_MHz": 4.59}}}, "ground_state": {"method": "r²SCAN+rVV10", "program": "dft", "energy_above_hull_meV_per_atom": 0, "magnetic_order": "none"}, "notes_on_the_results": {"notes": ["By Löwdin's projections, Cl1's p orbital along the axis of Vzz holds 1.71 electrons, and the two across it 1.92 each on average; Cl3's p orbital along the axis of Vzz holds 1.78 electrons, and the two across it 1.86 each on average; Cl4's p orbital along the axis of Vzz holds 1.85 electrons, and the two across it 1.76 each on average. These counts move charge from anions to cations, so they compare only between sites with like neighbours, and to about 0.03 electron. In our tests such counts followed large changes of a gradient, but not always those of about 10%.", "Where the asymmetry is near 1, Vzz's sign and axis say little."]}, "run_times": {"this_property": ["r²SCAN+rVV10 single point with electric field gradients (26 atoms, 4×4×4 k-mesh): 13 s on 16 vCPUs (AMD EPYC).", "r²SCAN+rVV10 single point (26 atoms, 4×4×4 k-mesh): 25 s on 16 vCPUs (AMD EPYC).", "Together these used 10 vCPU-minutes."]}}